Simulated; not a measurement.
{"formula": "CoCrWO6", "space_group": "P4_2nm", "property": "electric field gradients and quadrupole couplings", "method": {"name": "r²SCAN+U (U = 2.3 eV on Co, 1 eV on Cr and 3 eV on W)", "program": "dft", "known_error": "In our tests on 74 crystals, none a known magnet or with a U, 83 quadrupole couplings lay typically 10% from the measured ones, but small ones can be far off, and in four salts with nearly degenerate d orbitals Fe's Mössbauer splittings were mostly 1.6 to 3 times too large."}, "notes": ["The gradients are for atoms at rest. Vzz is the tensor's principal value of largest size. A coupling is the size of eQVzz/h, for the isotope's tabulated quadrupole moment Q (Stone, IAEA, INDC(NDS)-0833, 2021). A site's number counts its element's sites in the structure's order.", "Spin–orbit coupling is left out, which can move the gradients at and beside W. In our tests it moved some heavy elements' by next to nothing, and Bi's in Bi₂Se₃ by over half.", "We haven't compared a gradient at W with measurement, so the known error doesn't cover it.", "The gradients are those of the magnetic state, whose order, uneven filling of the orbitals or slight distortion can give a site a gradient or an asymmetry that the structure's symmetry forbids. Where it makes a site's atoms differ, the largest is given. An NQR line leaves out the hyperfine field of that order, which would split it.", "The remaining notes are on the crystal's structure and ground state.", "In our tests on oxides, the gap in r²SCAN with a U missed measured ones by 0.5 eV on average, and was about as often too wide as too narrow.", "r²SCAN+U can choose the wrong magnetic order, or give one to a crystal that really has none."], "caution": "Some of these results are doubtful; see the notes after them.", "structure": {"cell": {"a": 4.535, "c": 8.787}, "sites": [["Co", "2a", 0, 0, 0], ["Cr", "2a", 0, 0, 0.3312], ["W", "2a", 0, 0, 0.6637], ["O", "4c", 0.1922, 0.1922, 0.8307], ["O", "4c", 0.1971, 0.1971, 0.1628], ["O", "4c", 0.2006, 0.2006, 0.5061]], "relaxed_in": "r²SCAN+U (U = 2.3 eV on Co, 1 eV on Cr and 3 eV on W)", "starting_structure": "a calculated one from the Alexandria database"}, "values": {"sites": {"Co": {"Vzz_1e21_V_per_m2": 1.69, "asymmetry": 0.49, "Vzz_axis": "at right angles to c (towards a neighbouring O)", "isotope": "59Co", "quadrupole_coupling_size_MHz": 17.1, "highest_NQR_line_MHz": 3.58}, "Cr": {"Vzz_1e21_V_per_m2": -0.42, "asymmetry": 0.83, "isotope": "53Cr", "quadrupole_coupling_size_MHz": 1.52, "highest_NQR_line_MHz": 0.843}, "W": {"Vzz_1e21_V_per_m2": -11.2, "asymmetry": 0.36}, "O1": {"Vzz_1e21_V_per_m2": 5.67, "asymmetry": 0.97, "isotope": "17O", "quadrupole_coupling_size_MHz": 3.51, "highest_NQR_line_MHz": 0.933}, "O2": {"Vzz_1e21_V_per_m2": -7.16, "asymmetry": 0.56, "isotope": "17O", "quadrupole_coupling_size_MHz": 4.43, "highest_NQR_line_MHz": 1.26}, "O3": {"Vzz_1e21_V_per_m2": -5.65, "asymmetry": 1.0, "isotope": "17O", "quadrupole_coupling_size_MHz": 3.5, "highest_NQR_line_MHz": 0.925}}}, "ground_state": {"method": "r²SCAN+U", "program": "dft", "energy_above_hull_meV_per_atom": 50, "magnetic_order": "antiferromagnetic"}, "notes_on_the_results": {"notes": ["By Löwdin's projections, Co's d orbitals hold 7.17 electrons, and dxy + dx²−y² − (dxz + dyz)/2 − dz² is +0.08, with z along the axis of Vzz. These counts move charge from anions to cations, so they compare only between sites with like neighbours, and to about 0.03 electron. A positive imbalance makes Vzz more positive, but uneven p orbitals, which aren't counted, often outweigh it.", "Where the asymmetry is near 1, Vzz's sign and axis say little."]}, "run_times": {"this_property": ["r²SCAN+U single point with electric field gradients (18 atoms, 192 k-points, spin-polarised): 74 s on 16 vCPUs (AMD EPYC).", "r²SCAN+U single point (18 atoms, 192 k-points, spin-polarised): 83 s on 16 vCPUs (AMD EPYC).", "Together these used 42 vCPU-minutes."]}}